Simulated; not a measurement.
{"material": "amorphous Si₀.₈Zr₀.₂O₂ on monolayer MoS₂", "family": "amorphous insulators on monolayer channels", "design": {"channel": "MoS2", "host": "Si", "guest": "Zr", "share": 0.2, "nitrogen": 0}, "what": "one cell of amorphous Si₀.₈Zr₀.₂O₂", "formula": "Zr7O70Si28", "method": "Quenched from the melt with the learned potential PET-MAD, which also gave the vibrations, and relaxed with its cell in r²SCAN (our DFT code). The gap with vibrations is from one snapshot, so its difference from the gap at rest is noisy. A gap is at Γ. It passes over one filled level for every 20 anions, and up to as many empty ones that are spread over fewer than ten atoms. The optical permittivity is from r²SCAN in VASP.", "check_against_measurements": {"summary": "This method failed its check, against 20 barriers for holes by photoemission on MoS₂ and WS₂ of one or more layers. A change of insulator was 1.31 eV off (root mean square), where 0.5 was allowed and predicting no change gives 1.28. The values were 1.0 eV off, and the worst, one each of TiO₂ and ZnO, 2.5 eV. Three changes of channel on silica were 0.95 eV off, against 0.57. Six conduction edges by internal photoemission were from 0.4 eV too low to 1.4 eV too high. These figures are from before hydrogen was tethered to the anions in the melt. The channel's gap, which the barrier for electrons subtracts, is unchecked, as are the density, the permittivity and the bonds.", "properties": {}}, "caveats": ["By our own rule, a cell is partly crystallised if its cations' strongest Bragg peak is over half a perfect crystal's. Glassy ones have 0.15 to 0.4 of it, and some lie between.", "The hybrid's gaps of these glasses can miss those of real films by about 2 eV either way. Silica's is 9.9 eV against a measured 8.9 (Afanas'ev and Stesmans, 2000)."], "quench_ps": 13.8, "partly_crystallised": false, "density_g_cm3": 2.592, "optical_permittivity_zz": 2.375, "gap_ev": {"r2scan": 5.432, "hse06": 6.571, "dielectric_dependent_pbe0": 9.074, "dielectric_dependent_pbe0_with_vibrations": 8.832}, "cations": {"Si": {"anions_around": 4.036, "median_bond_angstrom": 1.624}, "Zr": {"anions_around": 4.857, "median_bond_angstrom": 1.978}}, "largest_force_left_ev_angstrom": 0.027, "structure_from_learned_potential": {"lattice_angstrom": [[11.667, 0.0, 0.0], [0.0, 11.667, 0.0], [0.0, 0.0, 11.667]], "sites_fractional": [["Si", 0.8766, 0.0701, 0.4407], ["O", 0.4073, 0.1441, 0.9965], ["Si", 0.1744, 0.3435, 0.9997], ["Zr", 0.6779, 0.2656, 0.8786], ["Si", 0.0797, 0.7373, 0.7773], ["O", 0.9573, 0.5941, 0.4792], ["O", 0.5727, 0.8167, 0.0181], ["Si", 0.3088, 0.7896, 0.0512], ["Zr", 0.2399, 0.6327, 0.5855], ["O", 0.8717, 0.1959, 0.3856], ["Si", 0.9584, 0.6674, 0.1954], ["O", 0.8946, 0.4775, 0.6569], ["O", 0.3722, 0.9591, 0.6576], ["O", 0.6836, 0.3006, 0.4813], ["O", 0.5015, 0.9724, 0.8499], ["O", 0.2829, 0.0639, 0.1687], ["O", 0.7385, 0.5702, 0.4746], ["Si", 0.4528, 0.0395, 0.7377], ["O", 0.413, 0.255, 0.1883], ["O", 0.299, 0.6809, 0.2944], ["O", 0.6066, 0.846, 0.2471], ["Si", 0.3922, 0.2319, 0.8907], ["O", 0.154, 0.698, 0.4621], ["Si", 0.4984, 0.8424, 0.9021], ["Si", 0.4037, 0.1272, 0.1332], ["O", 0.7317, 0.145, 0.7785], ["Zr", 0.7117, 0.5152, 0.6342], ["O", 0.1185, 0.2286, 0.5438], ["O", 0.2807, 0.3135, 0.9135], ["O", 0.7423, 0.0762, 0.2166], ["O", 0.5105, 0.301, 0.8696], ["O", 0.2994, 0.0335, 0.4618], ["O", 0.7246, 0.297, 0.2515], ["O", 0.7293, 0.8863, 0.7177], ["Si", 0.023, 0.1876, 0.6357], ["O", 0.9486, 0.489, 0.8636], ["O", 0.3482, 0.5218, 0.5167], ["Si", 0.4803, 0.5157, 0.4811], ["Si", 0.3643, 0.6116, 0.1912], ["O", 0.4325, 0.2573, 0.5335], ["O", 0.0393, 0.8655, 0.8058], ["O", 0.2669, 0.3026, 0.3471], ["Si", 0.5276, 0.7904, 0.1503], ["Si", 0.7578, 0.2, 0.1555], ["O", 0.9436, 0.8081, 0.2026], ["Si", 0.3716, 0.9335, 0.5214], ["O", 0.0778, 0.6694, 0.898], ["O", 0.493, 0.9083, 0.4418], ["Si", 0.9371, 0.2179, 0.9858], ["O", 0.207, 0.7282, 0.7237], ["O", 0.3614, 0.7876, 0.5266], ["O", 0.9584, 0.2845, 0.7121], ["O", 0.3644, 0.8113, 0.9256], ["Zr", 0.6101, 0.0139, 0.303], ["Si", 0.1688, 0.7175, 0.3277], ["O", 0.5496, 0.1618, 0.3753], ["O", 0.377, 0.1492, 0.7773], ["O", 0.9546, 0.6053, 0.07], ["O", 0.0678, 0.26, 0.9702], ["O", 0.8638, 0.413, 0.386], ["Si", 0.8525, 0.5509, 0.3999], ["O", 0.0607, 0.0067, 0.1709], ["O", 0.1307, 0.4739, 0.9904], ["O", 0.5931, 0.7742, 0.5825], ["Si", 0.3119, 0.3437, 0.222], ["Si", 0.8903, 0.3889, 0.7828], ["O", 0.5492, 0.7635, 0.8007], ["O", 0.8594, 0.3043, 0.9069], ["O", 0.9508, 0.9792, 0.3671], ["O", 0.5124, 0.4089, 0.3963], ["O", 0.6819, 0.2172, 0.0409], ["Si", 0.9922, 0.5674, 0.6106], ["O", 0.8587, 0.6123, 0.2758], ["Si", 0.5428, 0.2791, 0.4467], ["Si", 0.1817, 0.9975, 0.1013], ["O", 0.9873, 0.6842, 0.6861], ["Si", 0.783, 0.3029, 0.3773], ["O", 0.748, 0.0212, 0.4683], ["Si", 0.6525, 0.7711, 0.7088], ["O", 0.1774, 0.0492, 0.9739], ["O", 0.0937, 0.106, 0.7209], ["O", 0.1927, 0.859, 0.0752], ["Si", 0.4988, 0.768, 0.4838], ["O", 0.3974, 0.8434, 0.1452], ["O", 0.7448, 0.3947, 0.7675], ["Zr", 0.2774, 0.2068, 0.4814], ["O", 0.1197, 0.5167, 0.621], ["O", 0.5079, 0.6446, 0.424], ["O", 0.2089, 0.3231, 0.1317], ["O", 0.2967, 0.6527, 0.0748], ["O", 0.92, 0.0998, 0.5763], ["O", 0.1343, 0.8521, 0.3121], ["O", 0.0836, 0.64, 0.25], ["Si", 0.025, 0.5577, 0.9574], ["O", 0.891, 0.2217, 0.1158], ["O", 0.4977, 0.6536, 0.1757], ["Si", 0.0176, 0.9113, 0.2633], ["O", 0.5066, 0.0493, 0.1769], ["O", 0.7258, 0.6563, 0.7208], ["O", 0.3542, 0.4756, 0.2129], ["Zr", 0.0606, 0.0207, 0.8584], ["O", 0.5488, 0.4989, 0.6008], ["O", 0.5583, 0.0664, 0.6507], ["Zr", 0.7229, 0.0389, 0.6503], ["O", 0.9269, 0.0906, 0.9323]]}, "structure_after_r2scan": {"lattice_angstrom": [[12.122, -0.077, 0.447], [-0.077, 11.398, -0.247], [0.447, -0.247, 11.82]], "sites_fractional": [["Si", 0.9122, 0.0767, 0.4843], ["O", 0.3889, 0.1297, 0.9857], ["Si", 0.1657, 0.3419, 0.9978], ["Zr", 0.6691, 0.2863, 0.9044], ["Si", 0.0876, 0.7397, 0.7771], ["O", 0.9606, 0.5952, 0.4872], ["O", 0.5453, 0.8053, 0.9789], ["Si", 0.2935, 0.7885, 0.0455], ["Zr", 0.239, 0.62, 0.5772], ["O", 0.8392, 0.161, 0.4126], ["Si", 0.9721, 0.6549, 0.2085], ["O", 0.8893, 0.4861, 0.6654], ["O", 0.3865, 0.9812, 0.6324], ["O", 0.6785, 0.3073, 0.4917], ["O", 0.4843, 0.9622, 0.8259], ["O", 0.2688, 0.0615, 0.1706], ["O", 0.75, 0.5571, 0.4784], ["Si", 0.4594, 0.0478, 0.724], ["O", 0.39, 0.2589, 0.1691], ["O", 0.2991, 0.6908, 0.2853], ["O", 0.5936, 0.8463, 0.1973], ["Si", 0.3907, 0.233, 0.8952], ["O", 0.1621, 0.6904, 0.4622], ["Si", 0.4679, 0.8313, 0.8754], ["Si", 0.3829, 0.1244, 0.1214], ["O", 0.6991, 0.1299, 0.8484], ["Zr", 0.7041, 0.4851, 0.6247], ["O", 0.1815, 0.274, 0.586], ["O", 0.278, 0.31, 0.9186], ["O", 0.7261, 0.083, 0.1875], ["O", 0.5055, 0.3072, 0.895], ["O", 0.3144, 0.0351, 0.4434], ["O", 0.7477, 0.2991, 0.2732], ["O", 0.6945, 0.8585, 0.7439], ["Si", 0.0666, 0.2179, 0.6408], ["O", 0.9445, 0.4976, 0.8684], ["O", 0.3578, 0.517, 0.5059], ["Si", 0.4883, 0.514, 0.4701], ["Si", 0.3527, 0.6123, 0.1768], ["O", 0.4411, 0.2575, 0.5245], ["O", 0.0594, 0.8749, 0.8071], ["O", 0.2564, 0.3053, 0.3421], ["Si", 0.51, 0.7865, 0.114], ["Si", 0.7573, 0.2172, 0.1573], ["O", 0.9483, 0.796, 0.2321], ["Si", 0.3832, 0.9389, 0.5016], ["O", 0.0804, 0.6734, 0.8957], ["O", 0.5065, 0.9059, 0.4239], ["Si", 0.9313, 0.2222, 0.9732], ["O", 0.21, 0.7228, 0.7153], ["O", 0.3697, 0.7914, 0.5154], ["O", 0.9767, 0.3006, 0.714], ["O", 0.3383, 0.8122, 0.9159], ["Zr", 0.5929, 0.0141, 0.2624], ["Si", 0.1718, 0.7159, 0.3305], ["O", 0.5667, 0.1602, 0.365], ["O", 0.3899, 0.1608, 0.7731], ["O", 0.9664, 0.6072, 0.0779], ["O", 0.0623, 0.2582, 0.9607], ["O", 0.8804, 0.3895, 0.4175], ["Si", 0.8685, 0.5333, 0.4125], ["O", 0.0538, 0.0042, 0.1978], ["O", 0.1256, 0.4729, 0.9792], ["O", 0.5903, 0.7758, 0.5718], ["Si", 0.2898, 0.3447, 0.2139], ["Si", 0.8897, 0.3959, 0.7835], ["O", 0.5035, 0.7388, 0.7725], ["O", 0.8571, 0.3077, 0.903], ["O", 0.9506, 0.9676, 0.3983], ["O", 0.5253, 0.4039, 0.3829], ["O", 0.679, 0.2696, 0.0678], ["Si", 0.9902, 0.5714, 0.6156], ["O", 0.8822, 0.5795, 0.2853], ["Si", 0.5522, 0.2794, 0.4405], ["Si", 0.1656, 0.9965, 0.1132], ["O", 0.9935, 0.6915, 0.6938], ["Si", 0.789, 0.2879, 0.3977], ["O", 0.835, 0.035, 0.5927], ["Si", 0.6224, 0.7482, 0.7002], ["O", 0.1573, 0.053, 0.9931], ["O", 0.108, 0.1205, 0.7222], ["O", 0.181, 0.8555, 0.0843], ["Si", 0.504, 0.7678, 0.4754], ["O", 0.3862, 0.8445, 0.126], ["O", 0.7482, 0.3831, 0.7673], ["Zr", 0.2937, 0.2159, 0.4729], ["O", 0.1114, 0.5144, 0.615], ["O", 0.5179, 0.6418, 0.4108], ["O", 0.1889, 0.3271, 0.1301], ["O", 0.2855, 0.6489, 0.0683], ["O", 0.0145, 0.1522, 0.5305], ["O", 0.1331, 0.8512, 0.325], ["O", 0.0935, 0.6331, 0.2535], ["Si", 0.0264, 0.5606, 0.9558], ["O", 0.8851, 0.2261, 0.1041], ["O", 0.4818, 0.6493, 0.1464], ["Si", 0.0179, 0.9049, 0.289], ["O", 0.4872, 0.0572, 0.1609], ["O", 0.6912, 0.6319, 0.7124], ["O", 0.3374, 0.477, 0.205], ["Zr", 0.0722, 0.0357, 0.859], ["O", 0.5491, 0.4975, 0.5857], ["O", 0.5776, 0.0766, 0.6566], ["Zr", 0.7153, 0.0237, 0.7141], ["O", 0.9251, 0.0912, 0.9151]]}, "run_times": ["r²SCAN and HSE06 on the channel in our DFT code, 2 runs (3 to 12 atoms): 8 to 30 s each on 16 vCPUs (AMD EPYC, Intel Xeon).", "melt, quench and vibrations of the glass with PET-MAD, 6 runs (105 atoms): 2,096 to 2,919 s each on 4 vCPUs (AMD EPYC).", "r²SCAN relaxation of the glass in our DFT code, 6 runs (105 atoms): 147 to 298 s each on 16 vCPUs (AMD EPYC, Intel Xeon).", "levels of the glass in our DFT code, once with HSE06 and twice with dielectric-dependent PBE0, 6 runs (105 atoms): 172 to 448 s each on 16 vCPUs (AMD EPYC, Intel Xeon).", "melt and quench of the film with PET-MAD, 16 runs (132 atoms): 1,744 to 2,681 s each on 4 vCPUs (AMD EPYC).", "relaxation of the sheet on the film with PET-MAD and D3, 16 runs (168 atoms): 246 to 754 s each on 4 vCPUs (AMD EPYC, Intel Xeon).", "r²SCAN+rVV10 relaxation of the stack in our DFT code, 16 runs (168 atoms): 66 to 124 s each on 16 vCPUs (AMD EPYC, Intel Xeon)."]}